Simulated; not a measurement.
{"material": "Pnma NiSi(001) on Im-3m K(100)", "family": "joints between two conductors", "design": {"substrate": "K", "film": "NiSi", "fit": 1}, "method": "One abrupt interface between two stoichiometric slabs in vacuum, at 0 K, with the film strained to the substrate. Indices are on the axes of each space group's standard setting. Each crystal was relaxed beforehand in r²SCAN+rVV10 in VASP. The learned potential PET-MAD ranked its faces and endings, and with D3 chose the arrangement, and but for magnetic metals and some other magnets set the film's thinning and inner displacements and each slab's far face, which DFT holds as they are. r²SCAN+rVV10 in our DFT code (PAW, 480 eV, dipole correction) relaxed up to 6 Å on each side of the interface, and the same atoms of each slab alone, for up to three pairs of endings. The values are those of the pair with the highest work of separation less the cost of its two cuts, which is the potential's less what the bare slabs gain in DFT.", "check_against_measurements": {"summary": "The works were compared with published values for 30 pairs. The 6 pairs of solid elements, whose values rest on estimated surface energies, were 0.27 J/m² off (root mean square), but the 24 of a metal on a carbide, nitride or boride, mostly measured as liquid drops and then raised by 28% (the median by which the solid metals' calculated surface energies exceed their liquids' measured surface tensions), were 1.3 J/m² too high on average, and their differences hardly beat predicting none (1.15 against 1.26 J/m²). The work functions of 41 faces, nearly all of elements, were 0.31 eV off, and 0.11 eV too low on average. Works between other compounds, and the distance, are unchecked. About a fifth of the library was added after this comparison: most of its magnets, ordered alloys and semimetals, every crystal of over 24 atoms, and those with Pr, Nd or a noble gas.", "properties": {"work of separation": {"bar": "missed, with an error in a change of 1.18 J/m², against a bar of 0.45 and 1.44 for predicting no change", "least_change_taken_as_resolved": "1.45 J/m²"}, "contact potential": {"bar": "missed, with an error in a change of 0.41 eV, against a bar of 0.30 and 0.82 for predicting no change", "least_change_taken_as_resolved": "0.45 eV"}}}, "warnings": ["Nothing tests how far the two crystals would react in time, or whether this interface could be grown. Other faces, endings or oxygen contents can give very different values."], "substrate": {"formula": "K", "space_group": "Im-3m", "lattice_lengths_A": [5.304, 5.304, 5.304], "face": "(100)", "cells_in_the_ending": 1, "outer_planes_before_relaxing": "K, K at 2.7 Å", "bare_work_function_eV": 2.18}, "film": {"formula": "NiSi", "space_group": "Pnma", "lattice_lengths_A": [5.109, 3.329, 5.567], "face": "(001)", "cells_in_the_ending": 1, "outer_planes_before_relaxing": "Si, Ni at 0.6 Å, Ni at 1.3 Å, Si at 1.9 Å", "on_the_relaxed_bare_face": "each element's outermost atom lies at a depth of 0.0 Å for Si and 0.6 Å for Ni", "note": "The lattice lengths are the unstrained crystal's, and the bare levels the strained film's.", "bare_work_function_eV": 4.7}, "fit": "5 cells of NiSi(001) on 3 of K(100), with [100] along [001], in 84.4 Å² and 115 atoms; the film is strained by +3.8% and −4.4% in the plane and +1.1% along its normal", "values": {"work_of_separation_J_per_m2": 1.28, "shortest_distance_across_A": 2.93, "contact_potential_eV": 2.52}, "standard_errors": {}, "definitions": {"work_of_separation_J_per_m2": "The energy to part the interface into two relaxed slabs, with the film still strained.", "shortest_distance_across_A": "The shortest distance between an atom of the substrate and one of the film.", "contact_potential_eV": "The film's work function less the substrate's, on the bare faces that join."}, "search": ["the learned potential PET-MAD, with D3's dispersion, relaxed 32 placings, and has a work of separation of 1.34 J/m² for this one", "NiSi ends, before relaxing and in one cell of its face, in Si, Ni at 0.6 Å, Ni at 1.3 Å, Si at 1.9 Å"], "other_endings": [], "bonding": "shortest distance across 2.93 Å (Ni–K, the film's atom first); contacts within 1.17 times their covalent radii and 0.7 Å of both atoms' shortest: Ni–K 9.5 per nm² at 2.93–3.80 Å, Si–K 17.8 per nm² at 3.20–3.59 Å", "structure": {"cell_A": [[5.304, 0.0, 0.0], [0.0, 15.912, 0.0], [0.0, 0.0, 38.4]], "symbols": "K K K K K K K K K K K K K K K Si Ni Ni Si Si Ni Ni Si Si Ni Ni Si Si Ni Ni Si Si Ni Ni Si Si Ni Ni Si Si Ni Ni Si Si Ni Ni Si Si Ni Ni Si Si Ni Ni Si Si Ni Ni Si Si Ni Ni Si Si Ni Ni Si Si Ni Ni Si Si Ni Ni Si Si Ni Ni Si Si Ni Ni Si Si Ni Ni Si Si Ni Ni Si Si Ni Ni Si Si Ni Ni Si Si Ni Ni Si Si Ni Ni Si Si Ni Ni Si Si Ni Ni Si", "substrate_atoms": 15, "positions_from_the_learned_potential_A": [[0.0, 15.91, 6.95], [2.65, 2.65, 9.6], [0.0, 0.0, 12.25], [2.51, 2.74, 15.52], [4.9, 15.75, 16.67], [0.0, 5.3, 6.95], [2.65, 7.95, 9.6], [0.0, 5.3, 12.25], [2.71, 7.98, 15.27], [5.27, 5.43, 16.83], [0.0, 10.61, 6.95], [2.65, 13.25, 9.6], [0.0, 10.61, 12.25], [2.56, 12.94, 15.33], [0.02, 10.44, 16.83], [4.82, 14.11, 31.45], [1.05, 12.52, 30.92], [3.76, 12.53, 30.23], [2.12, 14.12, 29.69], [0.18, 12.52, 28.78], [3.82, 14.11, 28.14], [1.19, 14.12, 27.48], [2.85, 12.52, 26.83], [4.77, 14.11, 25.99], [1.13, 12.52, 25.36], [3.79, 12.52, 24.66], [2.12, 14.11, 24.03], [0.21, 12.51, 23.24], [3.86, 14.05, 22.58], [1.19, 14.03, 21.91], [2.83, 12.55, 21.14], [4.83, 14.13, 20.41], [1.12, 12.51, 19.63], [3.67, 12.9, 19.02], [2.04, 14.31, 18.29], [4.82, 1.38, 31.45], [1.05, 15.71, 30.92], [3.76, 15.71, 30.23], [2.12, 1.39, 29.69], [0.18, 15.71, 28.78], [3.82, 1.38, 28.14], [1.19, 1.39, 27.48], [2.85, 15.71, 26.83], [4.77, 1.38, 25.99], [1.13, 15.7, 25.36], [3.79, 15.7, 24.66], [2.12, 1.38, 24.03], [0.19, 15.71, 23.15], [3.85, 1.46, 22.56], [1.19, 1.46, 21.89], [2.83, 15.7, 21.39], [4.87, 1.36, 20.36], [1.13, 15.65, 19.92], [3.67, 15.7, 19.29], [2.02, 1.2, 18.41], [4.82, 4.57, 31.45], [1.05, 2.98, 30.92], [3.76, 2.98, 30.23], [2.12, 4.57, 29.69], [0.18, 2.98, 28.78], [3.82, 4.57, 28.14], [1.19, 4.57, 27.48], [2.85, 2.98, 26.83], [4.77, 4.57, 25.99], [1.13, 2.97, 25.36], [3.79, 2.98, 24.66], [2.12, 4.57, 24.03], [0.21, 2.99, 23.24], [3.84, 4.5, 22.5], [1.13, 4.49, 21.86], [2.82, 2.96, 21.14], [4.66, 4.51, 20.19], [1.11, 3.06, 19.63], [3.66, 2.63, 19.03], [2.6, 4.54, 18.53], [4.82, 7.75, 31.45], [1.05, 6.16, 30.92], [3.76, 6.16, 30.23], [2.12, 7.75, 29.69], [0.18, 6.16, 28.78], [3.82, 7.75, 28.14], [1.19, 7.75, 27.48], [2.85, 6.16, 26.83], [4.77, 7.75, 25.99], [1.13, 6.16, 25.36], [3.79, 6.16, 24.66], [2.12, 7.75, 24.03], [0.18, 6.13, 23.14], [3.84, 7.76, 22.51], [1.2, 7.76, 21.87], [2.78, 6.1, 21.3], [5.1, 7.77, 20.15], [1.12, 5.91, 19.76], [3.6, 6.44, 19.21], [1.86, 7.77, 18.52], [4.82, 10.93, 31.45], [1.05, 9.34, 30.92], [3.76, 9.34, 30.23], [2.12, 10.93, 29.69], [0.18, 9.34, 28.78], [3.82, 10.93, 28.14], [1.19, 10.93, 27.48], [2.85, 9.34, 26.83], [4.77, 10.93, 25.99], [1.13, 9.34, 25.36], [3.79, 9.34, 24.66], [2.12, 10.93, 24.03], [0.19, 9.38, 23.15], [3.83, 10.99, 22.5], [1.14, 11.02, 21.86], [2.79, 9.41, 21.26], [4.67, 11.02, 20.18], [1.13, 9.63, 19.73], [3.62, 9.09, 19.17], [2.61, 11.01, 18.53]], "relaxed_positions_A": [[0.0, 15.91, 6.95], [2.65, 2.65, 9.6], [0.0, 0.0, 12.25], [2.49, 2.75, 15.51], [4.92, 15.74, 16.64], [0.0, 5.3, 6.95], [2.65, 7.95, 9.6], [0.0, 5.3, 12.25], [2.7, 7.92, 15.02], [5.26, 5.46, 16.81], [0.0, 10.61, 6.95], [2.65, 13.25, 9.6], [0.0, 10.61, 12.25], [2.56, 12.87, 15.32], [-0.02, 10.27, 16.82], [4.8, 14.13, 31.5], [1.03, 12.54, 30.97], [3.74, 12.54, 30.28], [2.1, 14.13, 29.74], [0.16, 12.54, 28.83], [3.8, 14.13, 28.19], [1.17, 14.13, 27.53], [2.83, 12.54, 26.88], [4.75, 14.13, 26.04], [1.11, 12.53, 25.41], [3.77, 12.54, 24.71], [2.1, 14.13, 24.08], [0.18, 12.52, 23.27], [3.84, 14.09, 22.62], [1.18, 14.05, 21.95], [2.82, 12.56, 21.19], [4.81, 14.15, 20.46], [1.13, 12.52, 19.7], [3.69, 12.87, 19.09], [2.07, 14.26, 18.25], [4.8, 1.4, 31.5], [1.03, 15.72, 30.97], [3.74, 15.72, 30.28], [2.1, 1.4, 29.74], [0.16, 15.72, 28.83], [3.8, 1.4, 28.19], [1.17, 1.4, 27.53], [2.83, 15.72, 26.88], [4.75, 1.4, 26.04], [1.11, 15.72, 25.41], [3.77, 15.72, 24.71], [2.1, 1.4, 24.08], [0.17, 15.72, 23.2], [3.83, 1.45, 22.59], [1.18, 1.45, 21.91], [2.82, 15.72, 21.36], [4.92, 1.34, 20.3], [1.15, 15.58, 19.9], [3.66, 15.69, 19.28], [1.99, 1.25, 18.46], [4.8, 4.58, 31.5], [1.03, 2.99, 30.97], [3.74, 2.99, 30.28], [2.1, 4.58, 29.74], [0.16, 2.99, 28.83], [3.8, 4.58, 28.19], [1.17, 4.58, 27.53], [2.83, 2.99, 26.88], [4.75, 4.58, 26.04], [1.11, 2.99, 25.41], [3.77, 2.99, 24.71], [2.1, 4.58, 24.08], [0.19, 2.99, 23.26], [3.82, 4.52, 22.54], [1.13, 4.54, 21.91], [2.81, 2.97, 21.17], [4.65, 4.57, 20.22], [1.12, 3.13, 19.69], [3.67, 2.69, 19.09], [2.59, 4.58, 18.52], [4.8, 7.76, 31.5], [1.03, 6.17, 30.97], [3.74, 6.17, 30.28], [2.1, 7.76, 29.74], [0.16, 6.17, 28.83], [3.8, 7.76, 28.19], [1.17, 7.76, 27.53], [2.83, 6.17, 26.88], [4.75, 7.76, 26.04], [1.11, 6.17, 25.41], [3.77, 6.17, 24.71], [2.1, 7.76, 24.08], [0.15, 6.17, 23.18], [3.78, 7.78, 22.59], [1.17, 7.76, 21.9], [2.78, 6.14, 21.32], [5.27, 7.79, 19.96], [1.16, 5.9, 19.76], [3.62, 6.5, 19.27], [1.93, 7.78, 18.35], [4.8, 10.94, 31.5], [1.03, 9.35, 30.97], [3.74, 9.36, 30.28], [2.1, 10.95, 29.74], [0.16, 9.35, 28.83], [3.8, 10.94, 28.19], [1.17, 10.95, 27.53], [2.83, 9.35, 26.88], [4.75, 10.94, 26.04], [1.11, 9.35, 25.41], [3.77, 9.35, 24.71], [2.1, 10.94, 24.08], [0.17, 9.36, 23.18], [3.82, 10.97, 22.54], [1.13, 11.01, 21.9], [2.78, 9.39, 21.29], [4.67, 11.01, 20.21], [1.16, 9.67, 19.73], [3.62, 9.09, 19.24], [2.58, 11.02, 18.51]], "largest_force_eV_per_A": 0.037}, "run_times": ["structure search with the learned potential PET-MAD and D3 (115 atoms): 144 s on 16 vCPUs (Intel Xeon).", "r²SCAN+rVV10 relaxation of a slab in our DFT code, 2 runs (100 to 115 atoms): 246 to 603 s each on 16 vCPUs (Intel Xeon).", "r²SCAN+rVV10 single point of a slab in our DFT code, 2 runs (100 to 115 atoms): 190 to 238 s each on 16 vCPUs (Intel Xeon).", "r²SCAN+rVV10 relaxation of a slab in our DFT code (15 atoms): 53 s on 16 vCPUs (Intel Xeon).", "r²SCAN+rVV10 single point of a slab in our DFT code (15 atoms): 49 s on 16 vCPUs (Intel Xeon)."]}